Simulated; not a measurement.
{"formula": "Nb4SiTe4", "space_group": "Pbam", "property": "Bader charges", "method": {"name": "r²SCAN+rVV10, with Bader's analysis of the density", "program": "our DFT code", "known_error": "In our tests on over 100 crystals, our DFT code's and VASP's mean charges of an element differed by 0.01 e in the median, and by about 0.3 e at most, in perchlorates, where our DFT code's match a calculation with all the electrons."}, "notes": ["A Bader charge is not an oxidation state: in a salt it's usually smaller, and in an alloy it also counts how the atoms share the space.", "Our own script averages the atoms' charges, and gives any maximum of the density on a bond between two like atoms of a non-metal or metalloid to those atoms.", "Electrons between the atoms, as in an electride, count as an atom's unless the density has a maximum there.", "The values leave out spin–orbit coupling."], "caution": "The crystal's structure or ground state is in some doubt; see the notes after the results.", "values": {"mean_charges_e": {"Nb": 0.99, "Si": -1.12, "Te": -0.71}, "mean_basin_volumes_Å3": {"Nb": 15.2, "Si": 14.8, "Te": 40.0}}, "structure": {"cell": {"a": 10.635, "b": 18.392, "c": 4.834}, "sites": [["Nb", "4g", 0.0623, 0.1202, 0], ["Nb", "4g", 0.2091, 0.965, 0], ["Nb", "4h", 0.1038, 0.89, 0.5], ["Nb", "4h", 0.1913, 0.0605, 0.5], ["Si", "4e", 0, 0, 0.25], ["Te", "4g", 0.1764, 0.8124, 0], ["Te", "4g", 0.1711, 0.6033, 0], ["Te", "4h", 0.1034, 0.2065, 0.5], ["Te", "4h", 0.1432, 0.4385, 0.5]], "relaxed_in": "r²SCAN+rVV10", "starting_structure": "a calculated one from the Materials Project"}, "ground_state": {"method": "r²SCAN+rVV10", "program": "our DFT code", "energy_above_hull_meV_per_atom": 0, "magnetic_order": "none"}, "notes_on_the_results": {"notes": ["The remaining notes are on the crystal's structure and ground state.", "The ground state's bands, in r²SCAN+rVV10, touch or overlap only slightly, and that functional can close a real gap."]}, "run_times": {"this_property": ["Our DFT code, r²SCAN+rVV10 single point with Bader charges (36 atoms, 96 k-points): 93 s on 16 vCPUs (AMD EPYC)."]}}